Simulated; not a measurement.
{"property": "adsorption energy", "adsorbate": "MoO2Cl2", "adsorbate_name": "dichlorodioxomolybdenum", "adsorbate_formula": "Cl2MoO2", "surface": "bare monoclinic HfO₂(001)", "series": ["Adsorption of compounds of Mo on bare monoclinic HfO₂(001), changing the ligands", "Adsorption of MoO2Cl2 on bare HfO₂, changing its form and face", "Adsorption of MoO2Cl2 on monoclinic HfO₂(001), changing how the surface is ended"], "definition": "The energy of the slab with one adsorbate, less those of the relaxed clean slab and the free adsorbate, so that a negative one means binding. It has no zero-point, thermal or spin–orbit term.", "method": "Plane-wave PAW DFT, with a dipole correction and Gaussian smearing of 0.01 eV, extrapolated to none. r²SCAN+rVV10 relaxed the slabs at a cutoff of 570 eV with the Γ point. rev-vdW-DF2, RPBE-D3, HSE06-D3 and ωB97M-V are self-consistent single points on those structures, at 510 eV (570 for ωB97M-V). D3 is the dftd3 library's, with zero damping for RPBE and Becke–Johnson damping for HSE06. The free adsorbate is in a box, at Γ. The DFT code's cutoffs are the middle of a smooth edge, and its single points have its search for lower electronic states. The slab's runs have no spin, and that with the adsorbate was tested for a magnetic state.", "slab": "The slab was cut from the bulk crystal, with 4 trilayers, of which the lowest is held. Its back is bare and relaxed. Its cell has 64 O and 32 Hf, and one adsorbate on one side, which is 0.95 per nm².", "search": "The learned potential PET-MAD with D3 and another learned potential proposed poses from 208 starts and 48 further moves. DFT took a few steps in 13 trials, and went on to relax 3. The search was for the whole molecule, and didn't look for its reactions, whose products may lie much lower. Starts were put in contact, so a barrier may lie between the gas and a structure here.", "known_errors": "Against 25 measured energies of small molecules on bare MgO, TiO₂ and ZnO, r²SCAN+rVV10 passed our check. It missed them by 0.12 eV on average (20% of their mean), always binding too strongly, and changes between like cases by 0.08 eV (23%). The other methods' errors in the energies were 9% in rev-vdW-DF2, 17% in RPBE-D3, 24% in HSE06-D3 and 19% in ωB97M-V. None of those adsorbates had Cl or Mo, so this case counts as unchecked. In 76 adsorptions of molecules on silicon and, less often, its oxide and nitride, mostly weak ones, the mean differences from our values corrected to CCSD(T) were 8% (0.05 eV) for r²SCAN+rVV10, 10% for rev-vdW-DF2, 12% for ωB97M-V, 15% for RPBE-D3 and 17% for HSE06-D3. In 70 random cases, two searches that were at least as thorough as this one differed by over 0.05 eV in five (by up to 1.2 eV, or about 50%), and in a sixth only one of them found a minimum with the molecule whole. So a lower structure is missed in a few per cent or more. In 25 cases, 1.3 to 2 times the area moved the energy by 0.02 eV on average (1%), and 0.19 at most. In 27 cases on nine crystalline faces, a slab half as thick again moved it by 0.01 eV on average (1%) and 0.08 at most, but on rutile TiO₂(110) the thickness moved it by up to 0.3 eV (12%).", "notes": ["The energies here count from a higher, metastable form."], "doubts": ["Some of these results are doubtful; see the notes after them."], "adsorption_energy_eV": {"r²SCAN+rVV10": -3.91, "rev-vdW-DF2": -3.29, "RPBE-D3": -2.84, "HSE06-D3": -4.04, "ωB97M-V": -3.91}, "agreement": "The 5 functionals agree on the sign. They span 1.20 eV, or 31% of r²SCAN+rVV10's value.", "lower_product_from_another_start": {"about": "So in r²SCAN+rVV10 the whole adsorbate is at best metastable. The barrier to this wasn't calculated and may be high, and other products may lie lower.", "binding": "It is split into ClMoO2 (bonded to the surface's Hf and O) and Cl (bonded to the surface's Hf). Within the adsorbate 1 Mo–Cl bond opened. Within the slab 5 Hf–O bonds opened and 2 Hf–O bonds formed.", "energy_from_the_same_zero_eV": {"r²SCAN+rVV10": -4.39, "rev-vdW-DF2": -3.62, "RPBE-D3": -3.18, "HSE06-D3": -4.52, "ωB97M-V": -4.51}}, "in_r²SCAN+rVV10": {"geometry": {"about": "A bond here is a distance within 0.4 Å of the sum of two covalent radii, or 0.3 Å with H.", "binding": "1 of its O is bonded to 1 Hf of the surface; its Mo is bonded to 2 O of the surface; 1 of its Cl is bonded to 1 Hf of the surface. Within the slab 1 Hf–O bond opened and 1 Hf–O bond formed.", "bonds_to_the_surface": {"adsorbate O (which had bonds to 1 Mo) to surface Hf (which had bonds to 5 O)": {"ang": [2.03], "bond_index_ICOBI": [0.69]}, "adsorbate Mo (which had bonds to 2 Cl and 2 O) to surface O (which had bonds to 2 Hf)": {"ang": [1.92, 2.19], "bond_index_ICOBI": [0.77, 0.28]}, "adsorbate Cl (which had bonds to 1 Mo) to surface Hf (which had bonds to 5 O)": {"ang": [2.52], "bond_index_ICOBI": [0.6]}}, "height_of_its_lowest_O_over_the_outermost_O_ang": 0.78, "its_most_changed_bonds_free_and_adsorbed_ang": {"Mo–Cl": [[2.249, 2.667], [2.249, 2.284]], "Mo–O": [[1.675, 1.818], [1.675, 1.67]]}, "largest_move_in_the_slab_but_for_H_ang": {"O": 1.96}, "shortest_distance_to_its_periodic_images_ang": 6.03}, "parts_of_the_energy_eV": {"straining_the_slab": 2.35, "straining_the_adsorbate": 2.62, "between_its_periodic_images_without_the_slab": 0.01, "joining_the_two_in_those_shapes": -8.89}, "rVV10's_term_within_the_whole_eV": -0.48, "bader_charges_e": {"net_on_the_adsorbate's_atoms": -0.2, "at_its_closest_bonds_before_and_after": {"adsorbate O (which had bonds to 1 Mo)": [-0.75, -1.1], "adsorbate Cl (which had bonds to 1 Mo)": [-0.48, -0.62], "surface Hf (which had bonds to 5 O)": [2.65, 2.65], "adsorbate Mo (which had bonds to 2 Cl and 2 O)": [2.46, 2.69]}}, "dipole_of_the_free_adsorbate_debye": 1.22, "shift_of_the_vacuum_level_on_adsorption_eV": 0.86, "vibrations": {"about": "Harmonic and unscaled. The slab is fixed but for atoms bonded to the adsorbate (unless 6.5 or more times as heavy as their partner), so some modes are partly the slab's. The zero-point change is with all of it fixed. The adsorbed list has only modes with over 12% of their kinetic energy on the adsorbate, so it may lack the Mo–O stretching against the surface, in which mostly the slab's lighter atom moves. Modes against the surface are rough, and those under 100 cm⁻¹ aren't listed.", "free_per_cm": [1036, 1007, 458, 440, 344, 240, 207, 177, 117], "adsorbed_per_cm": [1025, 822, 684, 418, 398, 379, 369, 305, 286, 282, 241, 196, 183, 162, 157, 142, 129, 125, 111], "change_of_zero_point_energy_on_adsorption_eV": 0.04}, "other_relaxed_structures": [{"binding": "2 of its O are each bonded to 1 Hf of the surface; its Mo is bonded to 2 O of the surface; 1 of its Cl is bonded to 1 Hf of the surface. Within the slab 2 Hf–O bonds opened and 2 Hf–O bonds formed.", "closest_bonds": ["adsorbate O (which had bonds to 1 Mo) to surface Hf (which had bonds to 6 O), 2.08 Å", "adsorbate O (which had bonds to 1 Mo) to surface Hf (which had bonds to 5 O), 2.13 Å"], "energy_from_the_same_zero_eV": -3.57}], "structure": {"about": "In Å, from the slab's nearest atom, with z along the outward normal.", "cell_ang": [[10.179, 0.0, 0.0], [0.0, 10.368, 0.0], [0.0, 0.0, 31.0]], "adsorbate": ["Mo -0.76 -1.14 1.35", "O -1.06 0.04 2.49", "O -2.38 -1.46 0.59", "Cl -0.63 -2.93 2.76", "Cl 1.88 -1.12 1.73"], "nearest_atoms_of_the_slab": ["O 0.00 0.00 0.00", "Hf -3.70 -1.07 -0.90", "O 0.04 -2.57 -0.11", "Hf 1.77 -1.57 -0.75", "O -2.35 0.07 -1.75", "O -4.91 0.13 -0.03", "O 3.42 -2.64 -0.49", "O -4.08 -2.80 -1.96", "Hf -0.83 1.33 -1.30", "O 2.71 0.03 -1.64", "Hf -0.26 -4.12 -1.29"]}}, "orbital_levels_from_the_vacuum_eV": {"about": "A thin slab's edges differ from a thick crystal's, and may be those of either face. An empty level within 1.2 eV of the vacuum is left out.", "r²SCAN+rVV10": {"clean_slab_over_the_whole_zone": {"highest_filled": -7.39, "lowest_empty": -3.16}, "free_adsorbate": {"highest_filled": -8.68, "lowest_empty": -4.51}, "with_the_adsorbate_on_the_mesh": {"highest_filled": -8.26, "lowest_empty": -5.43, "shares_of_those_on_the_adsorbate": [0.0, 0.83]}}, "HSE06": {"clean_slab_over_the_whole_zone": {"highest_filled": -8.09, "lowest_empty": -2.76}, "free_adsorbate": {"highest_filled": -9.54, "lowest_empty": -4.26}, "with_the_adsorbate_on_the_mesh": {"highest_filled": -9.0, "lowest_empty": -5.11, "shares_of_those_on_the_adsorbate": [0.81, 0.83]}}}, "notes_on_the_results": {"doubts": ["It counts as whole, but has 1 Mo–Cl bond stretched by over 18%, and so has gone part of the way to a reaction."]}, "runs_below": "They are those on the slab with its adsorbate, and any that ran out of memory. The references' had like inputs, and are left out with their warnings. The first steps were stopped after six on purpose, which the DFT code can call a failure.", "run_times": ["relaxations with a learned potential, and not DFT (101 atoms): 16 s on one shared H100.", "search for poses with the learned potential PET-MAD-S 1.6.0 and D3 (101 atoms): 1,102 s on 16 vCPUs (AMD EPYC).", "r²SCAN+rVV10 first steps from several poses in the DFT code, 4 runs (101 atoms): 179 to 385 s each on 8 vCPUs (AMD EPYC).", "r²SCAN+rVV10 relaxation, 3 runs (101 atoms): 67 to 116 s each on 8 vCPUs (AMD EPYC).", "r²SCAN+rVV10 forces at displaced structures, for vibrations, in the DFT code (101 atoms): 2,077 s on 8 vCPUs (AMD EPYC).", "r²SCAN+rVV10 single point, 3 runs (101 atoms): 253 to 671 s each on 8 vCPUs (AMD EPYC).", "rev-vdW-DF2 and RPBE single points, 2 runs (101 atoms): 46 to 56 s each on 8 vCPUs (AMD EPYC).", "HSE06 single point (101 atoms): 17 s on one H100.", "ωB97M-V single point (101 atoms): 29 s on one H200.", "HSE06 single point (101 atoms): 19 s on one H200.", "ωB97M-V single point (101 atoms): 41 s on one H100."]}